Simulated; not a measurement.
{"formula": "CrI2F2", "space_group": "Cmmm", "property": "electric field gradients and quadrupole couplings", "method": {"name": "r²SCAN+U+rVV10 (U = 1 eV on Cr)", "program": "dft", "known_error": "In our tests on 74 crystals, none a known magnet or with a U, 83 quadrupole couplings lay typically 10% from the measured ones, but small ones can be far off, and in four salts with nearly degenerate d orbitals Fe's Mössbauer splittings were mostly 1.6 to 3 times too large."}, "notes": ["The gradients are for atoms at rest. Vzz is the tensor's principal value of largest size. A coupling is the size of eQVzz/h, for the isotope's tabulated quadrupole moment Q (Stone, IAEA, INDC(NDS)-0833, 2021).", "Spin–orbit coupling is left out, which can move the gradients at and beside I. In our tests it moved some heavy elements' by next to nothing, and Bi's in Bi₂Se₃ by over half.", "The gradients are those of the magnetic state, whose order, uneven filling of the orbitals or slight distortion can give a site a gradient or an asymmetry that the structure's symmetry forbids. Where it makes a site's atoms differ, the largest is given. An NQR line leaves out the hyperfine field of that order, which would split it.", "The remaining notes are on the crystal's structure and ground state.", "r²SCAN+U+rVV10 can choose the wrong magnetic order, or give one to a crystal that really has none."], "caution": "Some of these results are doubtful; see the notes after them.", "structure": {"cell": {"a": 8.18, "b": 9.373, "c": 3.071}, "sites": [["Cr", "2a", 0, 0, 0], ["I", "4i", 0, 0.2944, 0], ["F", "4h", 0.1481, 0, 0.5]], "relaxed_in": "r²SCAN+U+rVV10 (U = 1 eV on Cr)", "starting_structure": "a calculated one, made by putting other elements into a structure from the Materials Project or the Crystallography Open Database and relaxing it with the learned potential PET-OMat"}, "values": {"sites": {"Cr": {"Vzz_1e21_V_per_m2": -1.9, "asymmetry": 0.77, "isotope": "53Cr", "quadrupole_coupling_size_MHz": 6.88, "highest_NQR_line_MHz": 3.76}, "I": {"Vzz_1e21_V_per_m2": -66.6, "asymmetry": 0.98, "isotope": "127I", "quadrupole_coupling_size_MHz": 1107, "highest_NQR_line_MHz": 294}, "F": {"Vzz_1e21_V_per_m2": 8.44, "asymmetry": 0.94}}}, "ground_state": {"method": "r²SCAN+U+rVV10", "program": "dft", "energy_above_hull_meV_per_atom": 124, "magnetic_order": "antiferromagnetic"}, "notes_on_the_results": {"notes": ["By Löwdin's projections, I's p orbital along the axis of Vzz holds 1.97 electrons, and the two across it 1.55 each on average. These counts move charge from anions to cations, so they compare only between sites with like neighbours, and to about 0.03 electron. In our tests such counts followed large changes of a gradient, but not always those of about 10%.", "At Cr and F, a coarser mesh of k-points may change the gradient by up to a quarter, or by 0.04 × 10²¹ V/m² where it is small.", "Where the asymmetry is near 1, Vzz's sign and axis say little.", "The remaining notes are on the crystal's structure and ground state.", "The electrons with a U may settle in several states, and this is the lowest that a search found in this cell.", "The crystal comes out as a metal with its U, which suits insulators: a U favours moments, and an order of charges or orbitals that would open a gap can be missed."]}, "run_times": {"this_property": ["r²SCAN+U+rVV10 single point with electric field gradients, 2 runs (10 atoms, spin-polarised): 28 s (1,596 k-points) and 39 s (800 k-points) on 16 vCPUs.", "r²SCAN+U+rVV10 single point (10 atoms, 390 k-points, spin-polarised): 15 s on 16 vCPUs (AMD EPYC).", "Together these used 22 vCPU-minutes."]}}